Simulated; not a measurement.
{"formula": "SrYPt2P2", "space_group": "P-3m1", "property": "electric field gradients and quadrupole couplings", "method": {"name": "r²SCAN", "program": "dft", "known_error": "In our tests on 74 crystals, 83 quadrupole couplings of various elements lay typically 10% from the measured ones, and within 25% four times in five, though small ones can be far off."}, "notes": ["The gradients are for atoms at rest. Vzz is the tensor's principal value of largest size. A coupling is the size of eQVzz/h, for the isotope's tabulated quadrupole moment Q (Stone, IAEA, INDC(NDS)-0833, 2021).", "Spin–orbit coupling is left out, which can move the gradients at and beside Pt. In our tests it moved some heavy elements' by next to nothing, and Bi's in Bi₂Se₃ by over half."], "caution": "Some of these results are doubtful; see the notes after them.", "structure": {"cell": {"a": 4.115, "c": 8.379}, "sites": [["Sr", "1a", 0, 0, 0], ["Y", "1b", 0, 0, 0.5], ["Pt", "2d", "1/3", "2/3", 0.2725], ["P", "2d", "1/3", "2/3", 0.7359]], "relaxed_in": "r²SCAN", "starting_structure": "a guess, made by putting other elements into a structure that a learned potential had relaxed, and scaling its cell"}, "values": {"sites": {"Sr": {"Vzz_1e21_V_per_m2": -3.01, "asymmetry": 0.0, "Vzz_axis": "along c", "isotope": "87Sr", "quadrupole_coupling_size_MHz": 22.2, "highest_NQR_line_MHz": 3.7}, "Y": {"Vzz_1e21_V_per_m2": -1.16, "asymmetry": 0.0}, "Pt": {"Vzz_1e21_V_per_m2": null}, "P": {"Vzz_1e21_V_per_m2": -4.29, "asymmetry": 0.0}}}, "ground_state": {"method": "r²SCAN", "program": "dft", "energy_above_hull_meV_per_atom": 0, "magnetic_order": "none"}, "notes_on_the_results": {"notes": ["In 10²¹ V/m², Vzz comes out as +35.2 (asymmetry 0.00) at Pt. That isn't given as a value, since it's what is left of large parts that cancel, on which our codes have disagreed.", "At Y and P, a coarser mesh of k-points may change the gradient by up to a quarter, or by 0.04 × 10²¹ V/m² where it is small."]}, "run_times": {"this_property": ["r²SCAN single point with electric field gradients (6 atoms, 4,000 k-points): 12 s on 16 vCPUs (Intel Xeon).", "r²SCAN single point with electric field gradients (6 atoms, 1,944 k-points): 13 s on 4 vCPUs (AMD EPYC).", "Together these used 4.1 vCPU-minutes."]}}